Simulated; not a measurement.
{"formula": "CeO2", "space_group": "Fm-3m", "property": "the elastic constants, and the bulk, shear and Young's moduli", "method": {"name": "small strains, starting from the crystal as relaxed in rVV10", "program": "VASP 6.6.1", "run_in": "rVV10", "as_run": ["VASP strained the relaxed crystal, in rVV10."], "in_general": "The cell is strained slightly along each independent direction, its atoms are relaxed, and the elastic constants are read from the stresses, in the ground state's own method and magnetic order. The moduli are Hill's means for a dense polycrystal at 0 K. They say how a perfect crystal gives at first, and nothing of when it yields or breaks. Our DFT code, VASP or ABINIT gives the forces and stresses, and our own scripts fit the constants to them. Outside our DFT code they also relax the atoms, and they correct VASP's stress for its cutoff."}, "notes": ["VASP strained the relaxed crystal, in rVV10."], "structure": {"cell": {"a": 5.504}, "sites": [["Ce", "4a", 0, 0, 0], ["O", "8c", 0.25, 0.25, 0.25]], "relaxed_in": "rVV10", "starting_structure": "a measured one from the Crystallography Open Database"}, "values": {"bulk_modulus_in_GPa": 173, "shear_modulus_in_GPa": 71, "Young's_modulus_in_GPa": 188}, "notes_on_the_results": {"notes": ["Elastic constants in GPa (atoms relaxed under strains of about 1%): C₁₁ = 323, C₁₂ = 97.6, C₄₄ = 52.1.", "A polycrystal, by Hill's mean: bulk modulus 173 GPa, shear modulus 71.4 GPa, Young's modulus 188 GPa, Poisson's ratio 0.32."]}, "run_times": {"this_calculation": ["The learned potential PET-OMat, finite-difference Hessian to precondition DFT's relaxation, 2 runs (3 atoms): 7 to 8 s each on 4 vCPUs (AMD EPYC).", "VASP, rVV10 relaxation in a fixed cell for the elastic constants, 2 runs (3 atoms, 432 k-points, 2 steps): 33 to 51 s each on 16 vCPUs (AMD EPYC).", "Together these used 23 vCPU-minutes."]}}